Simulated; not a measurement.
{"formula": "C12H14N4O8P2", "space_group": "P-1", "property": "Bader charges", "method": {"name": "r²SCAN+rVV10, with Bader's analysis of the density", "program": "our DFT code", "known_error": "In our tests on over 100 crystals, our DFT code's and VASP's mean charges of an element differed by 0.01 e in the median, and by about 0.3 e at most, in perchlorates, where our DFT code's match a calculation with all the electrons."}, "notes": ["Sites are numbered by element in the order of the structure's list, and are given only where an element's atoms differ by 0.05 e or more.", "A Bader charge is not an oxidation state: in a salt it's usually smaller, and in an alloy it also counts how the atoms share the space.", "Our own script averages the atoms' charges, and gives any maximum of the density on a bond between two like atoms of a non-metal or metalloid to those atoms.", "The remaining notes are on the crystal's structure and ground state.", "In a crystal of molecules, the gap in r²SCAN+rVV10 was typically 35 to 45% narrower than by G₀W₀ in our tests."], "structure": {"cell": {"a": 8.043, "b": 8.714, "c": 11.874, "alpha": 81.7, "beta": 80.69, "gamma": 78.82}, "sites": [["C", "2i", -0.0019, 0.1289, 0.223], ["C", "2i", 0.0012, 0.242, 0.4877], ["C", "2i", 0.0942, 0.4485, 0.3657], ["C", "2i", 0.1613, 0.1885, 0.5212], ["C", "2i", 0.1685, 0.1605, 0.1974], ["C", "2i", 0.2021, 0.2944, 0.124], ["C", "2i", 0.2594, 0.4048, 0.3935], ["C", "2i", 0.2926, 0.272, 0.4728], ["C", "2i", 0.3007, 0.056, 0.2452], ["C", "2i", 0.3687, 0.3194, 0.0998], ["C", "2i", 0.4597, 0.219, 0.5044], ["C", "2i", 0.4647, 0.0873, 0.2172], ["H", "2i", 0.1063, 0.817, 0.4776], ["H", "2i", 0.0626, 0.551, 0.3044], ["H", "2i", 0.102, 0.3769, 0.0866], ["H", "2i", 0.1491, 0.0342, 0.9822], ["H", "2i", 0.1648, 0.2285, 0.8241], ["H", "2i", 0.1841, 0.0858, 0.5835], ["H", "2i", 0.1948, 0.572, 0.9078], ["H", "2i", 0.2185, 0.5628, 0.626], ["H", "2i", 0.2778, 0.9509, 0.3013], ["H", "2i", 0.3312, 0.6888, 0.1865], ["H", "2i", 0.359, 0.4715, 0.355], ["H", "2i", 0.4065, 0.4193, 0.0436], ["H", "2i", 0.3844, 0.7596, 0.882], ["H", "2i", 0.4246, 0.9886, 0.7522], ["P", "2i", 0.1565, 0.7886, 0.0626], ["P", "2i", 0.3158, 0.4158, 0.7755], ["O", "2i", 0.0366, 0.1784, 0.9278], ["O", "2i", 0.1625, 0.5026, 0.8548], ["O", "2i", 0.2057, 0.7364, 0.1868], ["O", "2i", 0.2307, 0.9441, 0.0182], ["O", "2i", 0.2473, 0.6661, 0.9842], ["O", "2i", 0.2532, 0.2621, 0.7587], ["O", "2i", 0.3333, 0.5134, 0.6545], ["O", "2i", 0.4807, 0.3905, 0.8227], ["N", "2i", 0.0319, 0.6306, 0.5885], ["N", "2i", 0.1399, 0.8968, 0.7566], ["N", "2i", 0.4055, 0.8278, 0.4701], ["N", "2i", 0.4926, 0.2168, 0.1464]], "relaxed_in": "r²SCAN+rVV10", "starting_structure": "a measured one from the Crystallography Open Database"}, "values": {"mean_charges_e": {"C": 0.36, "H": 0.36, "P": 3.88, "O": -1.51, "N": -1.3}, "charges_of_unlike_sites_e": {"C1": 0.97, "C2": 0.54, "C3": 0.55, "C4": 0.01, "C5": 0.1, "C6": 0.06, "C7": 0.0, "C8": 0.08, "C9": 0.06, "C10": 0.52, "C11": 0.97, "C12": 0.51, "H1": 0.12, "H2": 0.13, "H3": 0.17, "H4": 0.67, "H5": 0.67, "H6": 0.13, "H7": 0.68, "H8": 0.64, "H9": 0.15, "H10": 0.68, "H11": 0.15, "H12": 0.19, "H13": 0.55, "H14": 0.18, "O1": -1.53, "O2": -1.5, "O3": -1.48, "O4": -1.49, "O5": -1.54, "O6": -1.48, "O7": -1.48, "O8": -1.55, "N1": -1.32, "N2": -1.24, "N3": -1.27, "N4": -1.36}, "mean_basin_volumes_Å3": {"C": 10.1, "H": 3.8, "P": 2.9, "O": 17.5, "N": 18.1}}, "ground_state": {"method": "r²SCAN+rVV10", "program": "our DFT code", "energy_above_hull_meV_per_atom": 218, "magnetic_order": "none"}, "notes_on_the_results": {"notes": ["The remaining notes are on the crystal's structure and ground state.", "Its volume ends 5% smaller than in the measured structure from which it began. The calculation leaves out thermal and zero-point expansion."]}, "run_times": {"this_property": ["Our DFT code, r²SCAN+rVV10 single point with Bader charges (80 atoms, 60 k-points): 2.4 min on 16 vCPUs (Intel Xeon)."]}}